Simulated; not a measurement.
{"formula": "C12H11N3O", "space_group": "P2_1", "property": "spin–orbit splittings at the band edges", "method": {"name": "r²SCAN with spin–orbit coupling", "program": "dft", "known_error": "In our tests on 11 semiconductors with no atom heavier than tellurium, r²SCAN's split-off energies were typically 5% under the measured ones (in Carrier and Wei, arXiv:cond-mat/0403409), while its gaps are usually too narrow, and its spin splittings have had only one test against measurement (Sakano et al., arXiv:1205.3005)."}, "notes": ["The bands, and so the gap, were made self-consistent with spin–orbit coupling, with no atom moved.", "Coordinates of k are in the reciprocal axes of the conventional cell.", "The remaining notes are on the crystal's structure and ground state.", "In a crystal of molecules, the gap in r²SCAN+rVV10 was typically 35 to 45% narrower than by G₀W₀ in our tests."], "values": {"r²SCAN_gap_without_the_coupling_eV": 2.2, "r²SCAN_gap_with_the_coupling_eV": 2.2, "valence_top_at": "near k = (0.1, 0, 0.4)", "conduction_bottom_at": "zone-boundary point k = (0.5, 0.5, 0)", "valence_spin_splitting_meV": 0, "conduction_spin_splitting_meV": 0}, "structure": {"cell": {"a": 8.795, "b": 6.069, "c": 10.172, "beta": 115.34}, "sites": [["C", "2a", 0.1105, 0, 0.1814], ["C", "2a", 0.1209, 0.7905, 0.1297], ["C", "2a", 0.1437, 0.7536, 0.6616], ["C", "2a", 0.1771, 0.5912, 0.5793], ["C", "2a", 0.2122, 0.9642, 0.6718], ["C", "2a", 0.2326, 0.159, 0.2], ["C", "2a", 0.2541, 0.7396, 0.0975], ["C", "2a", 0.2747, 0.6426, 0.5067], ["C", "2a", 0.3145, 0.0112, 0.6023], ["C", "2a", 0.345, 0.8514, 0.5185], ["C", "2a", 0.3652, 0.1083, 0.1671], ["C", "2a", 0.3789, 0.897, 0.1157], ["H", "2a", 0.0262, 0.6687, 0.1184], ["H", "2a", 0.1218, 0.4292, 0.5679], ["H", "2a", 0.1809, 0.0899, 0.7317], ["H", "2a", 0.222, 0.3208, 0.2397], ["H", "2a", 0.264, 0.5761, 0.0586], ["H", "2a", 0.2944, 0.5181, 0.4392], ["H", "2a", 0.3679, 0.1748, 0.6119], ["H", "2a", 0.38, 0.4271, 0.8665], ["H", "2a", 0.4204, 0.8901, 0.4606], ["H", "2a", 0.4607, 0.231, 0.1815], ["H", "2a", 0.4767, 0.1868, 0.9371], ["O", "2a", 0.1386, 0.3984, 0.8138], ["N", "2a", 0.0232, 0.7262, 0.7167], ["N", "2a", 0.0251, 0.5437, 0.7801], ["N", "2a", 0.4916, 0.348, 0.9199]], "relaxed_in": "r²SCAN+rVV10", "starting_structure": "a measured one from the Crystallography Open Database"}, "ground_state": {"method": "r²SCAN+rVV10", "program": "dft", "energy_above_hull_meV_per_atom": 280, "magnetic_order": "none"}, "notes_on_the_results": {"notes": ["Without the coupling, neither edge is a threefold level that lies clear of the other bands, so no split-off energy is given.", "Spins at the valence edge: the band's two branches lie within 1 meV of each other. The edge lies 0.083 Å⁻¹ from the zone-boundary point k = (0, 0, 0.5), where time reversal makes them meet, and 4.8 meV higher than the band there. That is more than the splitting, so the edge has been moved by something else, and no linear coefficient describes it.", "Spins at the conduction edge: the band's two branches lie within 1 meV of each other. At the zone-boundary point k = (0.5, 0.5, 0) the level is fourfold, or nearly, so no one linear coefficient describes it.", "The remaining notes are on the crystal's structure and ground state.", "Its volume ends 8% smaller than in the measured structure from which it began. The calculation leaves out thermal and zero-point expansion."]}, "run_times": {"this_property": ["r²SCAN single point, 2 runs (54 atoms): 8 s (24 k-points) and 12 s (72 k-points) on 16 vCPUs (AMD EPYC).", "r²SCAN single point with band energies, 3 runs (54 atoms, 24 k-points): from 16 s (bands at 20 k-points) to 22 s (bands at 62 k-points) on 16 vCPUs (AMD EPYC), summing to 56 s.", "r²SCAN+SOC single point with band energies (54 atoms, 24 k-points, with a search for the band edges over many further k-points): 2.2 min on 16 vCPUs (AMD EPYC).", "Together these used 55 vCPU-minutes."]}}